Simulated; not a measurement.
{"formula": "Pd2S3", "space_group": "Pmmn", "property": "electric field gradients and quadrupole couplings", "method": {"name": "r²SCAN+rVV10", "program": "dft", "known_error": "In our tests on 74 crystals, 83 quadrupole couplings of various elements lay typically 10% from the measured ones, and within 25% four times in five, though small ones can be far off."}, "notes": ["The gradients are for atoms at rest. Vzz is the tensor's principal value of largest size. A coupling is the size of eQVzz/h, for the isotope's tabulated quadrupole moment Q (Stone, IAEA, INDC(NDS)-0833, 2021). A site's number counts its element's sites in the structure's order."], "caution": "The crystal's structure or ground state is in some doubt; see the notes after the results.", "structure": {"origin_choice": 2, "cell": {"a": 5.713, "b": 5.791, "c": 6.409}, "sites": [["Pd", "4c", 0, 0, 0], ["S", "2a", 0.25, 0.25, 0.2001], ["S", "4e", 0.25, 0.0701, 0.7194]], "relaxed_in": "r²SCAN+rVV10", "starting_structure": "a calculated one from the Open Quantum Materials Database"}, "values": {"sites": {"Pd": {"Vzz_1e21_V_per_m2": null}, "S1": {"Vzz_1e21_V_per_m2": -6.11, "asymmetry": 0.56, "Vzz_axis": "along c", "isotope": "33S", "quadrupole_coupling_size_MHz": 10.3, "highest_NQR_line_MHz": 5.39}, "S2": {"Vzz_1e21_V_per_m2": 18.1, "asymmetry": 0.31, "Vzz_axis": "towards a neighbouring S", "isotope": "33S", "quadrupole_coupling_size_MHz": 30.4, "highest_NQR_line_MHz": 15.5}}}, "ground_state": {"method": "r²SCAN+rVV10", "program": "dft", "energy_above_hull_meV_per_atom": 85, "magnetic_order": "none"}, "notes_on_the_results": {"notes": ["In 10²¹ V/m², Vzz comes out as −8.93 (asymmetry 0.77) at Pd. That isn't given as a value, since it's what is left of large parts that cancel, on which our codes have disagreed.", "By Löwdin's projections, S1's p orbital along the axis of Vzz holds 1.58 electrons, and the two across it 1.45 each on average; S2's p orbital along the axis of Vzz holds 1.07 electrons, and the two across it 1.57 each on average. These counts move charge from anions to cations, so they compare only between sites with like neighbours, and to about 0.03 electron. In our tests such counts followed large changes of a gradient, but not always those of about 10%.", "The remaining notes are on the crystal's structure and ground state.", "In r²SCAN+rVV10, a gap as narrow as this crystal's is often half the real one, or less."]}, "run_times": {"this_property": ["r²SCAN+rVV10 single point with electric field gradients (10 atoms, 200 k-points): 14 s on 4 vCPUs (AMD EPYC).", "r²SCAN+rVV10 single point (10 atoms, 200 k-points): 17 s on 4 vCPUs (AMD EPYC).", "Together these used 2.1 vCPU-minutes."]}}